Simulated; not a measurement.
{"formula": "InIrSe3", "space_group": "P3", "property": "electric field gradients and quadrupole couplings", "method": {"name": "r²SCAN", "program": "dft", "known_error": "These runs use's own PAW data, which differ from the ground state's."}, "notes": ["The gradients are for atoms at rest. Vzz is the tensor's principal value of largest size. A coupling is the size of eQVzz/h, for the isotope's tabulated quadrupole moment Q (Stone, IAEA, INDC(NDS)-0833, 2021). A site's number counts its element's sites in the structure's order.", "Spin–orbit coupling is left out, which can move the gradients at and beside In and Ir. In our tests it moved some heavy elements' by next to nothing, and Bi's in Bi₂Se₃ by over half."], "caution": "Some of these results are doubtful; see the notes after them.", "values": {"sites": {"In1": {"Vzz_1e21_V_per_m2": -9.74, "asymmetry": 0.0, "isotope": "115In", "quadrupole_coupling_size_MHz": 182, "highest_NQR_line_MHz": 30.3}, "In2": {"Vzz_1e21_V_per_m2": 6.18, "asymmetry": 0.0, "isotope": "115In", "quadrupole_coupling_size_MHz": 115, "highest_NQR_line_MHz": 19.2}, "Ir1": {"Vzz_1e21_V_per_m2": 10.0, "asymmetry": 0.0, "Vzz_axis": "along c (towards a neighbouring In)", "isotope": "191Ir", "quadrupole_coupling_size_MHz": 198, "highest_NQR_line_MHz": 98.8}, "Ir2": {"Vzz_1e21_V_per_m2": 7.97, "asymmetry": 0.0, "Vzz_axis": "along c", "isotope": "191Ir", "quadrupole_coupling_size_MHz": 157, "highest_NQR_line_MHz": 78.6}, "Se1": {"Vzz_1e21_V_per_m2": -8.88, "asymmetry": 0.59}, "Se2": {"Vzz_1e21_V_per_m2": 17.1, "asymmetry": 0.9}}}, "structure": {"cell": {"a": 6.663, "c": 6.213}, "sites": [["In", "1a", 0, 0, 0], ["In", "1b", "1/3", "2/3", 0.4931], ["Ir", "1a", 0, 0, 0.4503], ["Ir", "1c", "2/3", "1/3", 0.4937], ["Se", "3d", 0.3159, 0.2912, 0.6884], ["Se", "3d", 0.3597, 0.0226, 0.262]], "relaxed_in": "r²SCAN", "starting_structure": "a calculated one from the Alexandria database"}, "ground_state": {"method": "r²SCAN", "program": "dft", "energy_above_hull_meV_per_atom": 81, "magnetic_order": "none"}, "notes_on_the_results": {"notes": ["By Löwdin's projections in the DFT code, Ir1's d orbitals hold 7.93 electrons, and dxy + dx²−y² − (dxz + dyz)/2 − dz² is +0.03, with z along the axis of Vzz; Ir2's d orbitals hold 7.91 electrons, and dxy + dx²−y² − (dxz + dyz)/2 − dz² is +0.01, with z along the axis of Vzz. These counts move charge from anions to cations, so they compare only between sites with like neighbours, and to about 0.03 electron. A positive imbalance makes Vzz more positive, but uneven p orbitals, which aren't counted, often outweigh it.", "The gradient at Ir1 and Ir2 is less sure than the known error says.", "Where the asymmetry is near 1, Vzz's sign and axis say little.", "The remaining notes are on the crystal's structure and ground state.", "In r²SCAN, a gap as narrow as this crystal's is often half the real one, or less."]}, "run_times": {"this_property": ["r²SCAN single point with electric field gradients (10 atoms, 180 k-points): 68 s on 4 vCPUs (Intel Xeon).", "r²SCAN single point (10 atoms, 180 k-points): 39 s on 4 vCPUs (Intel Xeon).", "Together these used 7.1 vCPU-minutes."]}}